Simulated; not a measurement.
{"formula": "KRhF4", "space_group": "P2_1/c", "property": "relaxed structure and formation energy", "method": {"name": "r²SCAN", "program": "dft", "known_error": "On oxides and halides in our tests, it missed measured formation enthalpies by 0.07 eV per atom and volumes by 1% on average. Its competing phases and elements may have used any of our builds. Put on one zero, their energies agreed within 0.13 meV per atom in nine of ten, but about one magnetic run in fifty ended in another state."}, "notes": ["A learned potential took the relaxation's first steps, and DFT finished it. No distortion of lower symmetry was looked for, except any that an order of spins or orbitals brings, so the crystal may be unstable against one.", "The hull is built from a list of measured and predicted phases of these elements, in the same method. Most of those were relaxed by a learned potential and then loosely by DFT, which in a few left the potential's cell as it was.", "In our tests the cohesive energies of 22 transition metals missed by 0.4 eV per atom on average, and a compound carries its elements' errors in proportion.", "A label such as F1 counts that element's sites, in the structure's order.", "The formation energy is relative to bcc K, fcc Rh and F₂ molecules.", "Our list of phases has no other structure of this formula, so none was compared.", "In our tests on compounds of Rh, Ir, Pd, Pt or Au with oxygen or a halogen, the gap in r²SCAN was typically 30 to 50% narrower than HSE06's, which may itself be too wide."], "structure": {"cell": {"a": 6.394, "b": 5.29, "c": 5.036, "beta": 92.74}, "sites": [["K", "2a", 0, 0, 0], ["Rh", "2d", 0.5, 0, 0.5], ["F", "4e", 0.2012, 0.0772, 0.5235], ["F", "4e", 0.4173, 0.6708, 0.6592]], "relaxed_in": "r²SCAN", "before_relaxation": {"source": "a calculated one from the Alexandria database", "space_group": "P2_1/c", "cell": {"a": 6.496, "b": 5.375, "c": 5.185, "beta": 91.75}, "sites": [["K", "2a", 0, 0, 0], ["Rh", "2d", 0.5, 0, 0.5], ["F", "4e", 0.2007, 0.0768, 0.5268], ["F", "4e", 0.4189, 0.6736, 0.6663]]}}, "values": {"formation_energy_eV_per_atom": -2.27, "energy_above_hull_meV_per_atom": 6, "cohesive_energy_eV_per_atom": 3.9, "band_gap_eV": 1.38, "gap_is_direct": true, "least_direct_gap_eV": 1.38, "density_g_per_cm3": 4.26, "volume_Å3_per_atom": 14.18, "magnetic_order": "none", "dimensions_of_bonding": 3, "is_polar": false, "nearest_neighbours_Å": {"Rh–F": 1.96, "K–F": 2.58}, "neighbours": {"K": "10 F (8 at 2.58 to 2.91 and 2 at 3.31 Å) [2 more F at 3.68 Å]", "Rh": "6 F (2 at 1.96, 2 at 1.99 and 2 at 2.00 Å) [RhF₆ octahedron, angles 83 to 97°]", "F1": "1 Rh at 1.96 Å and 4 K (3 at 2.58 to 2.91 and 1 at 3.31 Å)", "F2": "2 Rh at 1.99 and 2.00 Å (133° apart) and 1 K at 2.89 Å"}, "shortest_distances_of_other_pairs_Å": {"K–K": 3.65, "Rh–Rh": 3.65, "K–Rh": 3.97}, "lowest_mixture_of_other_formulas": [{"formula": "K5Rh3F14", "space_group": "P4/mnc", "share_of_atoms": 0.733, "formation_energy_eV_per_atom": -2.445, "structure_is_by_analogy": true}, {"formula": "RhF3", "space_group": "R-3c", "share_of_atoms": 0.267, "formation_energy_eV_per_atom": -1.811, "structure_is_from": "the Materials Project"}], "energy_above_that_mixture_meV_per_atom": 6}, "notes_on_the_results": {"notes": ["Through its 6 F, Rh shares corners with 4 Rh (Rh–F–Rh 133°). That count leaves out K.", "The relaxed crystal is itself among the listed phases, one from Alexandria.", "No moments survive from a start with parallel spins.", "The band gap is direct, at Γ. The valence bands are as high at the zone-boundary point k = (0.5, 0, 0), to within 0.01 eV. Here k is in the reciprocal axes of the conventional cell."]}, "run_times": {"relaxation_and_ground_state": ["The learned potential PET-MAD, first guess at the structure, which DFT may not use (12 atoms): 12 s on 4 vCPUs (AMD EPYC).", "r²SCAN single point, 2 runs (12 atoms): 16 s (60 k-points, spin-polarised) and 25 s (240 k-points) on 4 vCPUs (Intel Xeon).", "r²SCAN relaxation (12 atoms, 60 k-points, 6 steps): 18 s on 4 vCPUs (Intel Xeon).", "r²SCAN single point with band energies (12 atoms, 60 k-points, bands at 129 k-points): 11 s on 16 vCPUs (Intel Xeon).", "r²SCAN single point with band energies (12 atoms, 60 k-points, bands at 42 k-points): 19 s on 4 vCPUs (Intel Xeon).", "Together these used 8.9 vCPU-minutes."]}}